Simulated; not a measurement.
{"formula": "PbCO3", "space_group": "Pnma", "property": "point defect", "of": {"defect": "interstitial H"}, "method": {"name": "r²SCAN supercell at one k-point, searched from several starting structures in PBEsol, corrected for its size, and set against HSE06's band edges", "program": "VASP 6.6.1, with our DFT code for the band edges and the permittivity, and pydefect 0.10.1 for the correction", "known_error": "Hydrogen's levels were 0.07 eV from measured ones on average in eight semiconductors, though in wide gaps it came out deep where a shallow state is also seen; formation energies were 0.5 eV off for Schottky and Frenkel pairs, nearly all in halides, and a like calculation of neutral oxygen vacancies was 0.8 eV off."}, "notes": ["Charges from +1 to −1 were calculated, in a supercell of 80 atoms whose images lie 10.5 Å apart. There, at one mean-value k-point, away from Γ, VASP relaxed twelve defect structures with PBEsol, and then, with r²SCAN, the best at each charge that the defect held. A relaxation stops, often at its first step in the second functional, once it is predicted to gain under 4 meV more in the first or 8 meV in the second, and that gain is counted. One that runs out of steps may have up to 50 meV left. The size correction (after Kumagai and Oba) uses a static permittivity of 20 to 34 by axis.", "Only its likeliest places were calculated, so a lower one may have been missed. Only the nearest neighbours are listed, so longer bonds may be left out. In such a compound of Pb, HSE06's gap may be too wide as well as too narrow, and the levels' depths err with it. The edges' error also passes into the formation energies of charged states, and of those with a shallow or localised carrier.", "The remaining notes are on the crystal's structure and ground state.", "The gap in r²SCAN is typically 20 to 30% too narrow, by our tests.", "With spin–orbit coupling a gap in r²SCAN is usually too narrow, so it needn't be nearer the real one than the gap without."], "caution": "Some of these results are doubtful; see the notes after them.", "structure": {"cell": {"a": 6.094, "b": 5.189, "c": 8.529}, "sites": [["Pb", "4c", 0.2459, 0.25, 0.0831], ["C", "4c", 0.0886, 0.25, 0.7397], ["O", "4c", 0.097, 0.25, 0.5888], ["O", "8d", 0.0906, 0.0351, 0.8155]], "relaxed_in": "r²SCAN", "starting_structure": "a calculated one from the Materials Project"}, "values": {"host_band_gap_eV": 4.63, "stable_charges": [1, -1], "transition_levels": [{"charges": "+1/-1", "above_valence_band_eV": 2.98, "below_conduction_band_eV": 1.65}], "formation_energy_with_fermi_level_at_valence_band_top_eV": {"+1": -1.37, "-1": 4.59}, "formation_energy_with_fermi_level_in_mid_gap_eV": 0.94, "growth_for_these_energies": {"favours_the_defect": "most", "chemical_potentials_from_elements_at_0_K_eV": {"H": -0.71}, "in_equilibrium_with": ["H₂ gas at 1000 K and 1 bar"]}}, "ground_state": {"method": "r²SCAN", "program": "our DFT code", "energy_above_hull_meV_per_atom": 0, "magnetic_order": "none"}, "notes_on_the_results": {"notes": ["Aligned by the mean electrostatic potential, HSE06's valence-band top lies 0.52 eV below r²SCAN's, and its conduction-band bottom 0.30 eV above r²SCAN's, whose gap is 3.81 eV with the supercell's settings. These values leave out spin–orbit coupling, which narrows the ground state's gap by 0.27 eV. Unless it is said below, a deep level stays put while those edges move, so its depth changes by that edge's shift.", "The level (+1/−1) takes more than one electron at once (negative U), and there the charge 0 lies 1.18 eV higher with its electron self-trapped (and its self-interaction taken out).", "At a charge of +1, it has 1 O at 1.05 Å. At a charge of −1, it has 1 C at 1.09 Å.", "These further numbers aren't settled. The distortion that traps the electron costs 2.08 eV, so that its light would peak at 2.08 eV.", "With the Fermi level at the valence-band top, the formation energy is 2.79 eV at a charge of 0. By these runs that charge is never stable.", "H₂ is taken as no richer than at 1000 K and 1 bar, and all else is at 0 K. Steam and hydrogen's other gaseous compounds are counted only as solids at 0 K, so in a crystal that hydrogen reduces easily the true formation energy is higher. With the Fermi level less than 1.37 eV above the valence-band top, or less than 0.04 eV below the conduction-band bottom, its energy is below zero, so it would form until it had pushed the Fermi level back.", "The remaining notes are on the crystal's structure and ground state.", "The crystal's relaxation began in space group P2_1/c with 20 atoms in the primitive cell, and ended within 0.03 Å of the higher symmetry of space group Pnma."]}, "run_times": {"this_property": ["Our DFT code, r²SCAN single point, 2 runs (20 atoms): 13 s (36 k-points) and 24 s (144 k-points) on 4 vCPUs (AMD EPYC).", "Our DFT code, HSE06 single point with band energies (20 atoms, 24 k-points, bands at 1 k-point): 44 s on 16 vCPUs (AMD EPYC).", "Our DFT code, r²SCAN single point with band energies (20 atoms, 90 k-points, bands at 4 k-points): 19 s on 4 vCPUs (AMD EPYC).", "Our DFT code, r²SCAN DFPT Γ-point phonons, permittivity and Born charges with their ground state (20 atoms, 36 k-points, further k-points of its own for the field's response): 36 s on 16 vCPUs (AMD EPYC).", "pydefect, finite-size charge corrections, 19 runs: 1 to 5 s each on 4 vCPUs, summing to 46 s.", "Its runs, timed or not, include those on the perfect crystal, and any on an element, but not those behind its hull of competing phases."]}}